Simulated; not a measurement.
{"formula": "Ba2Sr3As4", "space_group": "P2_1/c", "property": "point defect", "of": {"defect": "S on As's site", "site": ["As", "4e", 0.3954, 0.5349, 0.6785]}, "method": {"name": "HSE06 supercell at one k-point, with the atoms held where r²SCAN+rVV10 left them after a search in PBEsol, and corrected for its size", "program": "VASP 6.6.1, with our DFT code for the band gap and the permittivities, and pydefect 0.10.1 for the correction", "known_error": "Twenty donors' levels were 0.13 eV from measured ones on average, but the eight deeper than 0.1 eV were 0.3 off and the worst 1.2."}, "notes": ["Only the nearest neighbours are listed, so longer bonds may be left out."], "caution": "Some of these results are doubtful; see the notes after them.", "structure": {"cell": {"a": 8.911, "b": 8.352, "c": 8.284, "beta": 114.13}, "sites": [["Ba", "4e", 0.3058, 0.1785, 0.4529], ["Sr", "2a", 0, 0, 0], ["Sr", "4e", 0.2854, 0.6516, 0.288], ["As", "4e", 0.003, 0.1085, 0.6097], ["As", "4e", 0.3954, 0.5349, 0.6785]], "relaxed_in": "r²SCAN+rVV10", "starting_structure": "a guess, made by putting other elements into another crystal's structure, and relaxing or resizing it with learned potentials"}, "values": {"host_band_gap_eV": 1.29, "stable_charges": null, "transition_levels": [{"charges": "+1/-1", "above_valence_band_eV": null, "below_conduction_band_eV": null}]}, "ground_state": {"method": "r²SCAN+rVV10", "program": "our DFT code", "energy_above_hull_meV_per_atom": 0, "magnetic_order": "none"}, "notes_on_the_results": {"notes": ["Charges from +1 to −1 were calculated, in a supercell of 54 atoms whose images lie 11.8 Å apart. There, at one k-point, VASP relaxed ten defect structures with PBEsol, and then, with r²SCAN+rVV10, the best at each charge that the defect held. A relaxation stops, often at its first step in the second functional, once it is predicted to gain under 4 meV more in the first or 8 meV in the second, and that gain is counted. One that runs out of steps may have up to 50 meV left. The size correction (after Kumagai and Oba) uses a static permittivity of 18 to 21 by axis. Of two sites it is on the one that is lowest at a charge of +1, by 1.34 eV in PBEsol. Its other charges were started only there, and on another site its levels may differ.", "VASP then ran HSE06 on two of the defect's structures and on the perfect cell, with the atoms held. Those are the states that were stable in r²SCAN or might become so, and the hybrid hasn't tested any other charge. The valence-band top is the perfect cell's highest level, moved by r²SCAN's step from its k-point to the true top, and the gap of 1.3 eV is HSE06's by our DFT code.", "The study in r²SCAN has these doubts. At a charge of −1, but for the move of the conduction-band bottom to HSE06's, electrons are bound hardly more deeply than in the perfect crystal, if at all, and may lie on the host. So that charge isn't counted. Whether a charge more negative than +1 is stable isn't known, since that turns on an energy that this method can't give. The hybrid ran only on its structures, so a level beside a charge of −1 isn't settled here either.", "As the Fermi level rises through the gap, the defect's charge seems to go from +1 to −1. (+1/−1) isn't settled: at a charge of 0, its electron might trap itself in so polar a crystal, and no distortion that would trap it was calculated. Whatever that state's energy, the charges +1 and −1 cross 0.83 eV above the valence-band top and 0.46 eV below the conduction-band bottom, so the donor level is at least that deep. The charge of −1 may not be stable at all, since the state at a charge of 0 may lie lower.", "Counting from the valence-band top, the study from r²SCAN+rVV10's energies, in the same gap, has (+1/−1) unsettled at 0.77 eV. Not all of that study's levels are settled.", "At a charge of +1, it has 4 Sr at 3.02 to 3.19 Å and 3 Ba at 3.20 to 3.47 Å, where As had 4 Sr at 3.06 to 3.23 Å and 3 Ba at 3.23 to 3.43 Å. At a charge of −1, it has 4 Sr at 3.02 to 3.19 Å and 3 Ba at 3.21 to 3.48 Å, where As had 4 Sr at 3.06 to 3.23 Å and 3 Ba at 3.23 to 3.43 Å.", "The remaining notes are on the crystal's structure and ground state.", "At its size, the gap in r²SCAN+rVV10 is typically 20 to 40% too narrow, by our tests, and can be under half the real one."]}, "run_times": {"this_property": ["Our DFT code, r²SCAN single point (18 atoms, 16 k-points): 13 s on 4 vCPUs (Intel Xeon).", "Our DFT code, r²SCAN single point (18 atoms, 72 k-points): 20 s on 16 vCPUs (Intel Xeon).", "Our DFT code, r²SCAN single point with band energies, 4 runs (18 atoms, 16 k-points): from 10 s (bands at 20 k-points) to 20 s (bands at 55 k-points) on 16 vCPUs (Intel Xeon), summing to 61 s.", "Our DFT code, r²SCAN single point with band energies, 3 runs (18 atoms): from 24 s (16 k-points, bands at 5 k-points) to 43 s (36 k-points, bands at 4 k-points) on 4 vCPUs (Intel Xeon), summing to 92 s.", "Our DFT code, HSE06 single point with band energies (18 atoms, 36 k-points, bands at 7 k-points): 10 min on 32 vCPUs (Intel Xeon).", "Our DFT code, r²SCAN DFPT Γ-point phonons, permittivity and Born charges with their ground state (18 atoms, 40 k-points, 192-point k-mesh for the field's response in a reduced basis): 27 min on 16 vCPUs (Intel Xeon).", "pydefect, finite-size charge corrections, 11 runs: 2 to 3 s each on 4 vCPUs (AMD EPYC), summing to 23 s.", "Its runs, timed or not, include those on the perfect crystal, and the semilocal search for the defect's structures."]}}